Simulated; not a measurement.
{"formula": "BiUSe4", "space_group": "C2/m", "property": "magnetic ground state among collinear orders", "method": {"name": "r²SCAN+rVV10", "program": "dft", "known_error": "On compounds of Ce, Yb and the actinides in our tests, it told rightly whether a magnet has a net moment or is an antiferromagnet in 29 of 41, and gave moments to 30 of 43 that have no magnetic order. Its competing phases and elements may have used any of our builds. Put on one zero, their energies agreed within 0.13 meV per atom in nine of ten, but about one magnetic run in fifty ended in another state."}, "notes": ["The moments are spins alone, and a site's is that within a sphere whose radius is about 0.4 of its atom's shortest bond.", "A label such as Se2 counts that element's sites, in the structure's order.", "The values with spin–orbit coupling rest on a further run, with no atom moved and the spins started along c. All the others leave it out. A small change in an actinide's spin doesn't show that the coupling matters little.", "A partly filled 5f shell has several states in r²SCAN, and a calculation can end in one that is up to 0.1 eV per atom above the lowest, with another gap and another ranking of the magnetic orders.", "The moments on uranium are the spins alone, without the orbital moment, which opposes the spin and is usually as large or larger. The real moments on uranium, and their order, may be quite different, or they may vanish.", "r²SCAN puts the filled 5f levels of uranium too high and the empty ones too low, so the real gap may be much wider than r²SCAN's.", "With spin–orbit coupling a gap in r²SCAN+rVV10 is usually too narrow, so it needn't be nearer the real one than the gap without."], "caution": "Some of these results are doubtful; see the notes after them.", "values": {"magnetic_order": "antiferromagnetic", "kind_of_order_is_decided_in_this_method": true, "net_moment_μB_per_formula_unit": 0.0, "site_moments_μB": {"U": [1.37, -1.37], "Se2": [0.07, -0.07]}, "with_spin_orbit": {"sizes_of_spin_moments_μB": {"U": 1.23}}, "without_it_on_the_same_k_points": {"sizes_of_spin_moments_μB": {"U": 1.37}}, "list_of_orders": [{"order": "the ground state's order (spins opposed in all of the U–U pairs at 4.16 Å, half at 6.58 Å and none at 7.14 Å)", "energy_meV_per_magnetic_atom": -10.4}, {"order": "spins opposed in all of the U–U pairs at 4.16 Å, half at 6.58 Å and all at 7.14 Å", "energy_meV_per_magnetic_atom": -10.2}, {"order": "spins opposed in none of the U–U pairs at 4.16 Å, none at 6.58 Å and all at 7.14 Å", "energy_meV_per_magnetic_atom": -2.0}, {"order": "spins opposed in none of the U–U pairs at 4.16 Å, all at 6.58 Å and none at 7.14 Å", "energy_meV_per_magnetic_atom": -1.7}, {"order": "parallel spins", "energy_meV_per_magnetic_atom": 0}]}, "structure": {"cell": {"a": 12.483, "b": 4.157, "c": 7.137, "beta": 101.04}, "sites": [["Bi", "2a", 0, 0, 0], ["U", "2d", 0, 0.5, 0.5], ["Se", "4i", 0.1241, 0, 0.3915], ["Se", "4i", 0.3718, 0, 0.1454]], "relaxed_in": "r²SCAN+rVV10", "starting_structure": "a calculated one from the Alexandria database"}, "ground_state": {"method": "r²SCAN+rVV10", "program": "dft", "energy_above_hull_meV_per_atom": 45}, "notes_on_the_results": {"notes": ["By their coarse meshes of k-points, the list's energies can be several meV off.", "Spins are opposed in all of the U–U pairs at 4.16 Å. The spins form alternating (110) layers, 3.9 Å apart.", "This is the lowest state found from 11 collinear starts. The list's distances and energies, per U, are from rougher runs with fewer k-points, on the structure relaxed from parallel spins. With the full k-points, and relaxed only where that promised a gain, this state lies 10.4 meV per U below parallel spins. Relaxing this order promised next to no gain, so its structure is the one to which the parallel start relaxed. The list leaves out further states, from −1.1 up."]}}